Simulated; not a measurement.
{"formula": "Ca2RuPt3Ge4", "space_group": "P-4m2", "property": "electric field gradients and quadrupole couplings", "method": {"name": "r²SCAN", "program": "dft", "known_error": "These runs use's own PAW data, which differ from the ground state's."}, "notes": ["The gradients are for atoms at rest. Vzz is the tensor's principal value of largest size. A coupling is the size of eQVzz/h, for the isotope's tabulated quadrupole moment Q (Stone, IAEA, INDC(NDS)-0833, 2021). A site's number counts its element's sites in the structure's order.", "Spin–orbit coupling is left out, which can move the gradients at and beside Pt. In our tests it moved some heavy elements' by next to nothing, and Bi's in Bi₂Se₃ by over half."], "caution": "Some of these results are doubtful; see the notes after them.", "values": {"sites": {"Ca": {"Vzz_1e21_V_per_m2": 0.67, "asymmetry": 0.39, "isotope": "43Ca", "quadrupole_coupling_size_MHz": 0.657, "highest_NQR_line_MHz": 0.139}, "Ru": {"Vzz_1e21_V_per_m2": null}, "Pt1": {"Vzz_1e21_V_per_m2": 17.6, "asymmetry": 0.0, "Vzz_axis": "along c"}, "Pt2": {"Vzz_1e21_V_per_m2": -10.2, "asymmetry": 0.17, "Vzz_axis": "along c (towards a neighbouring Ge)"}, "Ge1": {"Vzz_1e21_V_per_m2": -8.24, "asymmetry": 0.0, "isotope": "73Ge", "quadrupole_coupling_size_MHz": 39.1, "highest_NQR_line_MHz": 6.51}, "Ge2": {"Vzz_1e21_V_per_m2": -8.59, "asymmetry": 0.0, "isotope": "73Ge", "quadrupole_coupling_size_MHz": 40.7, "highest_NQR_line_MHz": 6.78}, "Ge3": {"Vzz_1e21_V_per_m2": 4.81, "asymmetry": 0.28, "isotope": "73Ge", "quadrupole_coupling_size_MHz": 22.8, "highest_NQR_line_MHz": 3.78}}}, "structure": {"cell": {"a": 4.215, "c": 10.36}, "sites": [["Ca", "2g", 0, 0.5, 0.2508], ["Ru", "1a", 0, 0, 0], ["Pt", "1b", 0.5, 0.5, 0], ["Pt", "2g", 0, 0.5, 0.632], ["Ge", "1c", 0.5, 0.5, 0.5], ["Ge", "1d", 0, 0, 0.5], ["Ge", "2g", 0, 0.5, 0.8728]], "relaxed_in": "r²SCAN", "starting_structure": "a calculated one from the Alexandria database"}, "ground_state": {"method": "r²SCAN", "program": "dft", "energy_above_hull_meV_per_atom": 0, "magnetic_order": "none"}, "notes_on_the_results": {"notes": ["In 10²¹ V/m², Vzz comes out as +0.02 (asymmetry 0.00) at Ru. That isn't given as a value, since it changes much with the k-points.", "By Löwdin's projections in the DFT code, Pt1's d orbitals hold 8.97 electrons, and dxy + dx²−y² − (dxz + dyz)/2 − dz² is −0.13, with z along the axis of Vzz; Pt2's d orbitals hold 9.00 electrons, and dxy + dx²−y² − (dxz + dyz)/2 − dz² is −0.05, with z along the axis of Vzz. These counts move charge from anions to cations, so they compare only between sites with like neighbours, and to about 0.03 electron. A positive imbalance makes Vzz more positive, but uneven p orbitals, which aren't counted, often outweigh it.", "The gradient at Pt1 and Pt2 is what is left of large parts that cancel.", "At Ca, Ge1, Ge2 and Ge3, a coarser mesh of k-points may change the gradient by up to a quarter, or by 0.04 × 10²¹ V/m² where it is small.", "We haven't compared a gradient at Pt1 and Pt2 with measurement, so the known error doesn't cover it."]}, "run_times": {"this_property": ["r²SCAN single point with electric field gradients (10 atoms, 2,250 k-points): 97 s on 4 vCPUs (Intel Xeon).", "r²SCAN single point with electric field gradients on a coarser k-mesh as a check (10 atoms, 968 k-points): 80 s on 4 vCPUs (Intel Xeon).", "r²SCAN single point (10 atoms, 486 k-points): 45 s on 4 vCPUs (AMD EPYC).", "Together these used 15 vCPU-minutes."]}}